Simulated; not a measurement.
{"material": "A free film of polar orthorhombic (Pca2₁) ZrO2 with (001) faces, 6 layers of cations thick, in a 1×2 cell, at its crystal's own lattice, with 2 × (OH⁻ added on the polarisation's positive face and H⁺ added on its negative one) in the cell, doped with 1 × (1 Sn for Zr) in the cell", "series": ["A free film of polar orthorhombic (Pca2₁) ZrO2 with (001) faces, 6 layers of cations thick, in a 1×2 cell, at its crystal's own lattice, with 2 × (OH⁻ added on the polarisation's positive face and H⁺ added on its negative one) in the cell, doped with 1 × (a dopant's neutral group) in the cell. What changes is the dopant.", "A free film of a compound in the phase polar orthorhombic (Pca2₁) with (001) faces, 6 layers of cations thick, in a 1×2 cell, at its crystal's own lattice, with 2 × (OH⁻ added on the polarisation's positive face and H⁺ added on its negative one) in the cell, doped with 1 × (1 Sn for the host's cation) in the cell. What changes is the compound.", "A free film of ZrO2, 6 layers of cations thick, with 4 in each, at its crystal's own lattice, doped with 1 × (1 Sn for Zr) in the cell. What changes is the phase and its face."], "method": "Plane-wave PAW DFT in VASP 6.6.1, with static nuclei and a 600 eV cutoff, on a neutral periodic film of Zr23SnO50H4 with 14 Å of vacuum and a dipole correction. It was cut from the crystal's r²SCAN+rVV10 structure (indexed on a cell of 5.273, 5.062 and 5.085 Å at 90.0°, 90.0° and 90.0°), with a face of 5.062 × 10.546 Å at 90.0°. Energies are on a 2×1 k-mesh that is shifted off Γ. Levels are on a 2×1 one with Γ, which can miss a band's edge, and so are HSE06's energies, as differences from r²SCAN+rVV10's. One-shot HSE06 is HSE06's energy and levels on r²SCAN+rVV10's orbitals, without self-consistency. There is no vibrational energy, substrate or electrode. The cell has 24 cation sites, 4 in each layer, so the dopants aren't dilute. At each depth the learned potential PET-MAD, with an electrostatic term of ours, searched their sites and surroundings, from the undoped film's r²SCAN+rVV10 structure. The dopants stay in the named layers of cations, or for an anion beside them, and anything that only balances their charge may lie about a layer further. The middle is only 2 layers under a face's, so it isn't the bulk. It is both central layers, which dopants may share, so the sign of the vacuum's step there can depend on which the search took. The faces' water and hydroxyls start as in the undoped film. Their protons may move, and their O may be replaced or taken, but they weren't otherwise searched again. A vacancy is the undoped film's site that ends empty, so one at an adsorbed water's or hydroxyl's place means that this has filled the vacancy in the lattice. r²SCAN+rVV10 relaxed the lowest few, with every atom free and steps from PET-MAD, and the other functionals' values are single points on the lowest that keeps the phase, or failing that the lowest. For the solution energy the undoped film takes up 1 cation of rutile SnO2 and gives off 1 cation of monoclinic ZrO2. By our own mark, a doped film keeps its phase if the bonds of the half of its cations that lie furthest from the dopants are, as vectors, within 0.16 Å of the undoped film's on average.", "known_errors": ["r²SCAN+rVV10's segregation energies, against 4 estimated from annealed surfaces (Y in ZrO2 and Al2O3, Ca in MgO and Mg in Al2O3): 143% off on average (our mark is 50%), and 3 are too large in size; 4 of 4 have the right sign. This missed our marks. Their trends across dopants, and the solution energies, are unchecked.", "The crystals' ionisation energies in HSE06, one-shot or self-consistent, against 9 from photoemission on oxides and GaN: 7% off on average (our mark is 10%), and 3 are too large in size; the changes between them are 71% off (mark 50%), and 24 of 27 go the right way. This missed our marks.", "A search with twice the effort, from another seed, found a lower form, by over 0.05 eV a cell, in 3 of 35 of the dopants' depths that keep their phase. The largest gain was 1.05 eV a cell, or 70% of their mean solution energy.", "With hydrogen on the faces, the levels depend on which of several nearly tied arrangements is lowest. In 33 of our first 94 watered films with several forms, those within 0.1 eV of each other differed by over 0.5 eV in the vacuum's step, and by up to 1.9 eV, or 30% of an ionisation energy.", "In PBEsol, Quantum ESPRESSO's energies for each area differ from VASP's by 1.1% on average, in 82 of our bare films.", "On average over the 319 of our bare ZrO2 films that had both, one-shot HSE06 differs from self-consistent HSE06 by 0.2% in the energy for each area, +0.05 eV (+0.6%) in the ionisation energy and +0.12 eV (+2.4%) in the gap.", "A dopant's own empty level may be further off. One-shot gaps are wider than self-consistent ones by 10% in TiO2, 32% in CeO2, and within 5% of them in our other compounds that had both.", "A doped film often has several nearly tied forms, and which is lowest can change the vacuum's step by 1 eV, or as much as its whole size."], "thickness_at_the_crystal's_density_nm": 1.53, "the_polarisation's_positive_face": "bottom", "segregation_energy_eV_per_Sn": {"about": "The film's energy with the dopants there, over that with them in its middle.", "in the top layer": {"r²SCAN+rVV10": -0.23, "r²SCAN": -0.225, "PBEsol": -0.227, "LDA": -0.246, "one-shot HSE06": -0.226, "methods_agree_on_the_sign": "yes"}, "in the bottom layer": {"r²SCAN+rVV10": -0.498, "r²SCAN": -0.482, "PBEsol": -0.465, "LDA": -0.513, "one-shot HSE06": -0.487, "methods_agree_on_the_sign": "yes"}}, "about_the_edges": "Against the vacuum beside each face. The film's own edges are its last filled and first empty levels, wherever in the film they lie.", "the_undoped_film's_own_edges_eV": {"r²SCAN+rVV10": {"top": {"ionisation_energy": 5.89, "electron_affinity": 1.75}, "bottom": {"ionisation_energy": 6.8, "electron_affinity": 2.66}, "gap": 4.14}, "one-shot HSE06": {"top": {"ionisation_energy": 6.64, "electron_affinity": 1.3}, "bottom": {"ionisation_energy": 7.55, "electron_affinity": 2.22}, "gap": 5.34}}, "about_the_sites": "Coordinations are Hoppe's effective ones, with their weighted bond lengths, and charges are Bader's.", "with_the_dopants": {"in the top layer": {"search": "PET-MAD relaxed 354 starts, of which 0 left the phase, and r²SCAN+rVV10 relaxed 3. Of PET-MAD's starts, 6 came from the forms that like dopants or hosts take. The others ended +0.05 and +0.08 eV from this one.", "r²SCAN+rVV10_change_in_the_bonds_far_from_them_A": 0.0, "that_change_in_each_layer_from_the_top_A": [0.06, 0.03, 0.01, 0.0, 0.0, 0.0], "solution_energy_eV_per_Sn": {"r²SCAN+rVV10": 0.182, "r²SCAN": 0.197, "PBEsol": 0.127, "LDA": 0.124, "one-shot HSE06": 0.237, "methods_agree_on_the_sign": "yes"}, "change_from_the_undoped_film_in_the_top's_vacuum_over_the_bottom's_eV": {"r²SCAN+rVV10": 0.0, "r²SCAN": 0.0, "PBEsol": 0.01, "LDA": 0.01}, "the_film's_own_edges_eV": {"r²SCAN+rVV10": {"top": {"ionisation_energy": 5.9, "electron_affinity": 2.38}, "bottom": {"ionisation_energy": 6.81, "electron_affinity": 3.29}, "gap": 3.53}, "one-shot HSE06": {"top": {"ionisation_energy": 6.65, "electron_affinity": 2.04}, "bottom": {"ionisation_energy": 7.56, "electron_affinity": 2.95}, "gap": 4.62}}, "r²SCAN+rVV10_sites": [{"what": "Sn", "depth_under_the_top_layer_A": 0.08, "coordination": 5.9, "bond_A": 2.079, "bader_charge_e": 2.52}]}, "in the middle": {"search": "PET-MAD relaxed 182 starts, of which 0 left the phase, and r²SCAN+rVV10 relaxed 3. Of PET-MAD's starts, 8 came from the forms that like dopants or hosts take. The others ended +0.08 and +0.12 eV from this one.", "r²SCAN+rVV10_change_in_the_bonds_far_from_them_A": 0.01, "that_change_in_each_layer_from_the_top_A": [0.01, 0.02, 0.03, 0.08, 0.04, 0.02], "solution_energy_eV_per_Sn": {"r²SCAN+rVV10": 0.412, "r²SCAN": 0.422, "PBEsol": 0.354, "LDA": 0.37, "one-shot HSE06": 0.463, "methods_agree_on_the_sign": "yes"}, "change_from_the_undoped_film_in_the_top's_vacuum_over_the_bottom's_eV": {"r²SCAN+rVV10": -0.13, "r²SCAN": -0.13, "PBEsol": -0.12, "LDA": -0.12}, "the_film's_own_edges_eV": {"r²SCAN+rVV10": {"top": {"ionisation_energy": 5.83, "electron_affinity": 1.7}, "bottom": {"ionisation_energy": 6.87, "electron_affinity": 2.74}, "gap": 4.13}, "one-shot HSE06": {"top": {"ionisation_energy": 6.58, "electron_affinity": 1.3}, "bottom": {"ionisation_energy": 7.62, "electron_affinity": 2.34}, "gap": 5.28}}, "r²SCAN+rVV10_sites": [{"what": "Sn", "depth_under_the_top_layer_A": 7.51, "coordination": 6.0, "bond_A": 2.093, "bader_charge_e": 2.56}]}, "in the bottom layer": {"search": "PET-MAD relaxed 351 starts, of which 0 left the phase, and r²SCAN+rVV10 relaxed 3. Of PET-MAD's starts, 3 came from the forms that like dopants or hosts take. The others ended +0.19 and +0.19 eV from this one.", "r²SCAN+rVV10_change_in_the_bonds_far_from_them_A": 0.0, "that_change_in_each_layer_from_the_top_A": [0.0, 0.0, 0.01, 0.02, 0.05, 0.07], "solution_energy_eV_per_Sn": {"r²SCAN+rVV10": -0.086, "r²SCAN": -0.06, "PBEsol": -0.111, "LDA": -0.143, "one-shot HSE06": -0.024, "methods_agree_on_the_sign": "too close to tell"}, "change_from_the_undoped_film_in_the_top's_vacuum_over_the_bottom's_eV": {"r²SCAN+rVV10": -0.01, "r²SCAN": -0.01, "PBEsol": -0.02, "LDA": -0.01}, "the_film's_own_edges_eV": {"r²SCAN+rVV10": {"top": {"ionisation_energy": 5.91, "electron_affinity": 2.53}, "bottom": {"ionisation_energy": 6.83, "electron_affinity": 3.45}, "gap": 3.39}, "one-shot HSE06": {"top": {"ionisation_energy": 6.66, "electron_affinity": 2.16}, "bottom": {"ionisation_energy": 7.58, "electron_affinity": 3.08}, "gap": 4.5}}, "r²SCAN+rVV10_sites": [{"what": "Sn", "depth_under_the_top_layer_A": 12.44, "coordination": 4.9, "bond_A": 2.023, "bader_charge_e": 2.44}]}}, "r²SCAN+rVV10_structure_with_the_dopants_in_the_bottom_layer": {"cell_A": [[5.062, 0.0, 0.0], [0.0, 10.546, 0.0], [0.0, 0.0, 30.7]], "fractional_positions": {"H": "0.4336 0.6378 0.7714; 0.4709 0.1190 0.7711; 0.6781 0.4582 0.2442; 0.3115 0.1808 0.2286", "O": "0.4510 0.6588 0.7411; 0.9747 0.8984 0.7409; 0.4573 0.1062 0.7402; 0.5023 0.3812 0.7383; 0.9172 0.6698 0.6817; 0.0449 0.4183 0.6816; 0.9470 0.1637 0.6815; 0.4908 0.8680 0.6689; 0.9869 0.9042 0.6583; 0.4542 0.6092 0.6577; 0.4673 0.1156 0.6573; 0.5339 0.3633 0.6559; 0.9282 0.5702 0.5968; 0.0807 0.3147 0.5958; 0.9470 0.0707 0.5917; 0.0747 0.8103 0.5886; 0.5545 0.8843 0.5791; 0.5499 0.3825 0.5755; 0.4715 0.6350 0.5753; 0.4747 0.1331 0.5747; 0.0896 0.4382 0.5156; 0.9338 0.1852 0.5121; 0.0907 0.9366 0.5115; 0.9443 0.6820 0.5099; 0.5511 0.3672 0.4933; 0.4698 0.1163 0.4925; 0.5599 0.8670 0.4923; 0.4764 0.6177 0.4918; 0.0887 0.3134 0.4348; 0.1024 0.8091 0.4316; 0.9232 0.5590 0.4310; 0.9305 0.0613 0.4308; 0.5411 0.3826 0.4113; 0.4621 0.1295 0.4105; 0.4633 0.6304 0.4081; 0.5612 0.8814 0.4067; 0.8929 0.2049 0.3579; 0.9270 0.6905 0.3550; 0.0967 0.9382 0.3535; 0.0821 0.4446 0.3520; 0.4277 0.1278 0.3292; 0.5299 0.3711 0.3289; 0.4677 0.6252 0.3204; 0.5482 0.8734 0.3197; 0.8697 0.0627 0.2893; 0.0493 0.3098 0.2739; 0.0814 0.8278 0.2682; 0.9194 0.5739 0.2682; 0.5300 0.3982 0.2455; 0.4265 0.1225 0.2438", "Zr": "0.1918 0.7817 0.7048; 0.7518 0.0063 0.6997; 0.6878 0.5027 0.6986; 0.2967 0.2646 0.6981; 0.7489 0.7400 0.6210; 0.7418 0.2307 0.6153; 0.2689 0.9808 0.6151; 0.2691 0.4870 0.6148; 0.7390 0.5178 0.5343; 0.2771 0.2644 0.5335; 0.7466 0.0147 0.5330; 0.2788 0.7645 0.5323; 0.2701 0.4857 0.4530; 0.7386 0.2311 0.4510; 0.2771 0.9831 0.4501; 0.7507 0.7335 0.4499; 0.2603 0.2667 0.3722; 0.7233 0.5117 0.3697; 0.2919 0.7693 0.3683; 0.7404 0.0259 0.3656; 0.2259 0.9942 0.2888; 0.2285 0.4703 0.2882; 0.6942 0.2367 0.2867", "Sn": "0.7884 0.7336 0.2952"}}, "run_times": ["a crystal's r²SCAN+rVV10 relaxation in VASP, with steps from PET-MAD, 2 runs (12 atoms): 274 to 1,361 s each on 16 vCPUs (AMD EPYC).", "a search of the faces with the learned potential PET-MAD, 4 runs (36 to 78 atoms): 276 to 700 s each on 16 vCPUs (AMD EPYC, Intel Xeon).", "a film's r²SCAN+rVV10 relaxation in VASP, with steps from PET-MAD, 13 runs (78 atoms): 842 to 2,532 s each on 16 vCPUs (AMD EPYC, Intel Xeon).", "a search of the dopants' sites with the learned potential PET-MAD, 10 runs (78 atoms): 114 to 297 s each on 32 vCPUs (AMD EPYC, Intel Xeon).", "a search of the dopants' sites with the learned potential PET-MAD, 6 runs (78 atoms): 23 to 122 s each on 8 vCPUs (AMD EPYC, Intel Xeon).", "a film's single points in VASP, in r²SCAN+rVV10, r²SCAN, PBEsol and the LDA, with Bader's charges by critic2, 4 runs (78 atoms): 2,086 to 3,666 s each on 16 vCPUs (AMD EPYC, Intel Xeon).", "a film's one-shot HSE06 single point in VASP, after one in r²SCAN+rVV10, 4 runs (78 atoms): 779 to 1,142 s each on 32 vCPUs (AMD EPYC, Intel Xeon).", "a crystal's single points in VASP, in r²SCAN+rVV10, r²SCAN, PBEsol and the LDA, with Bader's charges by critic2, 2 runs (6 to 24 atoms): 200 to 511 s each on 8 vCPUs (AMD EPYC).", "a crystal's one-shot HSE06 single point in VASP, after one in r²SCAN+rVV10 (24 atoms): 177 s on 16 vCPUs (AMD EPYC).", "a crystal's r²SCAN+rVV10 relaxation in VASP, with steps from PET-MAD (6 atoms): 271 s on 8 vCPUs (AMD EPYC).", "a crystal's one-shot HSE06 single point in VASP, after one in r²SCAN+rVV10, 2 runs (6 to 12 atoms): 160 to 197 s each on 8 vCPUs (AMD EPYC).", "a crystal's single points in VASP, in r²SCAN+rVV10, r²SCAN, PBEsol and the LDA, with Bader's charges by critic2 (12 atoms): 179 s on 16 vCPUs (AMD EPYC)."]}